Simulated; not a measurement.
{"formula": "Mg2Cu3Al2", "space_group": "R-3m", "property": "relaxed structure and formation energy", "method": {"name": "r²SCAN", "program": "dft", "known_error": "On alloys and other crystals with few anions or none in our tests, it missed measured formation enthalpies by 0.05 eV per atom and volumes by 1.5% on average. Its competing phases and elements may have used any of our builds. Put on one zero, their energies agreed within 0.13 meV per atom in nine of ten, but about one magnetic run in fifty ended in another state."}, "notes": ["A learned potential took the relaxation's first steps, and DFT finished it. No distortion of lower symmetry was looked for, except any that an order of spins or orbitals brings, so the crystal may be unstable against one.", "The hull is built from a list of measured and predicted phases of these elements, in the same method. Most of those were relaxed by a learned potential and then loosely by DFT, which in a few left the potential's cell as it was.", "In our tests the cohesive energies of 22 transition metals missed by 0.4 eV per atom on average, and a compound carries its elements' errors in proportion.", "The states at the Fermi level are averaged over about 0.1 eV.", "A label such as Cu1 counts that element's sites, in the structure's order.", "The formation energy is relative to hcp Mg, fcc Cu and fcc Al.", "Our list of phases has no other structure of this formula, so none was compared."], "structure": {"cell": {"a": 4.173, "c": 21.614}, "sites": [["Mg", "6c", 0, 0, 0.1268], ["Cu", "3a", 0, 0, 0], ["Cu", "6c", 0, 0, 0.2594], ["Al", "6c", 0, 0, 0.3763]], "relaxed_in": "r²SCAN", "before_relaxation": {"source": "a calculated one from the Alexandria database", "space_group": "R-3m", "cell": {"a": 4.21, "c": 21.782}, "sites": [["Mg", "6c", 0, 0, 0.1279], ["Cu", "3a", 0, 0, 0], ["Cu", "6c", 0, 0, 0.2591], ["Al", "6c", 0, 0, 0.378]]}}, "values": {"formation_energy_eV_per_atom": -0.158, "energy_above_hull_meV_per_atom": 75, "cohesive_energy_eV_per_atom": 3.34, "band_gap_eV": 0.0, "states_at_fermi_level_per_eV_per_atom": 0.25, "unenhanced_sommerfeld_coefficient_mJ_per_K2_per_mol_of_atoms": 0.58, "density_g_per_cm3": 4.48, "volume_Å3_per_atom": 15.52, "magnetic_order": "none", "dimensions_of_bonding": 3, "is_polar": false, "nearest_neighbours_Å": {"Cu–Al": 2.5, "Mg–Cu": 2.67}, "neighbours": {"Mg": "5 Cu (3 at 2.67, 1 at 2.74 and 1 at 2.87 Å), 3 Mg at 2.96 Å and 3 Al at 3.01 Å", "Cu1": "6 Al at 2.58 Å, 2 Mg at 2.74 Å and 6 Cu at 2.89 Å", "Cu2": "4 Al (3 at 2.50 and 1 at 2.53 Å), 4 Mg (3 at 2.67 and 1 at 2.87 Å) and 3 Cu at 2.89 Å", "Al": "7 Cu (3 at 2.50, 1 at 2.53 and 3 at 2.58 Å) and 3 Mg at 3.01 Å"}, "shortest_distances_of_other_pairs_Å": {"Al–Al": 3.04}, "lowest_mixture_of_other_formulas": [{"formula": "Mg3Cu4Al2", "space_group": "C2/m", "share_of_atoms": 0.551, "formation_energy_eV_per_atom": -0.23, "structure_is_from": "the Materials Project"}, {"formula": "Mg2Cu6Al5", "space_group": "Pm-3", "share_of_atoms": 0.265, "formation_energy_eV_per_atom": -0.255, "structure_is_from": "the Materials Project"}, {"formula": "MgCuAl", "space_group": "Cmcm", "share_of_atoms": 0.184, "formation_energy_eV_per_atom": -0.215, "structure_is_from": "our own calculations"}], "energy_above_that_mixture_meV_per_atom": 75}, "notes_on_the_results": {"notes": ["No lower state came from starting with parallel spins."]}, "run_times": {"relaxation_and_ground_state": ["The learned potential PET-MAD, first guess at the structure, which DFT may not use (7 atoms): 10 s on 4 vCPUs (Intel Xeon).", "r²SCAN single point, 5 runs (7 atoms): from 6 s (338 k-points, light settings) to 11 s (864 k-points) on 4 vCPUs (AMD EPYC), summing to 42 s.", "r²SCAN relaxation (7 atoms, 392 k-points, 5 steps): 13 s on 4 vCPUs (AMD EPYC).", "r²SCAN relaxation (7 atoms, 864 k-points, 4 steps): 8 s on 16 vCPUs (AMD EPYC).", "r²SCAN single point with band energies (7 atoms, 500 k-points, bands at 213 k-points): 14 s on 4 vCPUs (AMD EPYC).", "Together these used 7.4 vCPU-minutes."]}}